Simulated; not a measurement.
{"what": "Modifying a surface, as before an etch: added HCl, on bare anatase TiO₂(101)", "coverage": "9 HCl molecules in the cell, which is 7.8 per nm², or 3/2 for each (1×1) cell of the unreconstructed face", "series": "The coverage changes, through 1, 2, 3, 4, 6 and 9 in the cell.", "method": "Plane-wave PAW DFT in our DFT code, with a smooth cutoff centred on 570 eV, a Γ-centred 2×2 mesh, a dipole correction, and Gaussian smearing of 0.02 eV, extrapolated to zero. Slabs and gases were relaxed in r²SCAN+rVV10. RPBE, rev-vdW-DF2 and HSE06 are single points on the r²SCAN+rVV10 structures and lattice, and of those only rev-vdW-DF2 has dispersion. The cell keeps the untreated lattice, so a modified layer can be strained. Energies have no zero-point, thermal or spin–orbit terms, and none is a barrier. Each slab's energy had a search for lower electronic states, spin-polarised ones included (a lighter one in HSE06). Each gas is the lowest of a few shapes, in each functional's own lowest spin, which needn't be the measured ground state.", "starting_surface": "Ti₄₈O₉₆, over 116.0 Å². The slab was cut from the bulk crystal, with 4 corrugated layers, of which the lowest is held. Its back is bare and relaxed.", "search": "Basin hopping with short anneals, on the learned potentials PET-MAD-XS and PET-MAD-S (1.6), which have no spin, tried 22,008 structures, with the added atoms on the surface, in its bonds and beneath it. The lowest structures with other added elements were also tried here, first on a learned potential. The structure shown was missed by this coverage's own search, and made from the lowest with another element in the added one's place. The surface's own atoms could move, but none was added or lost. A structure didn't count if a molecule had come off (but for a hydride that hydrogen bonds hold), if two like added atoms had bonded, if one lay among the held atoms, or if it stood over 6 Å above the starting top. DFT calculated 17 of them and relaxed 12, with PET-MAD-S choosing the optimiser's steps. The lowest in this cell needn't be the real surface's form, nor one that it can reach.", "known_errors": "This surface's values haven't been checked against measurements. On elemental metals, r²SCAN+rVV10 overbound 14 measured adatoms by a mean 12% of their bonds (0.41 eV), and RPBE erred by 5%. Against nine measured enthalpies of reactions among main-group gases, the bare electronic energies were off by a mean 2% (0.16 eV) in r²SCAN+rVV10, 8% in RPBE, 5% in rev-vdW-DF2 and 2% in HSE06. Against four of tungsten's fluorides, which also lack spin–orbit coupling, r²SCAN+rVV10 overbound by a mean 7% (0.9 eV). Removal energies haven't been checked against measurements, and aren't etch rates. They can jump by several eV between coverages, with how well the hole heals. Of about 1,600 whose remaining atoms another calculation also reached, a fifth were over 10% lower with the rest in its lowest known form. RPBE's removal energies can be far below the others'. In one test each on Si, TiN and HfO₂, relaxing the slabs in RPBE at its own volume raised them by 1, 5 and 19% (up to 0.65 eV), which closed under a fifth of that difference. A second search, twice as hard and from another seed, ended over 0.05 eV a cell above or below the first in 3 of 78 plain overlayers, and in 33 of 76 rebuilt layers. Those 33 differed by a median 3% of the mean reaction energy (0.04 eV), and four by over 10%. On the same structures and one k-point, VASP differed from our DFT code by a mean 0.7% in both 173 reaction energies (0.01 eV) and 100 removal energies (0.03 eV). Lower structures can still have been missed. A rebuilt layer's shift of levels depends on the structure that its search ended in, which all the methods share. In 76 such layers a second search moved it by a mean 22% (0.24 eV) in r²SCAN+rVV10, and by up to 2 eV, with a change of sign. It moved 78 plain overlayers' shifts by a mean 4%, and seven of those by 0.05 to 0.5 eV.", "lowest_structure_in_r²SCAN+rVV10": "Back bonds broken in the cell: 2. Added atoms that lie beneath a neighbour, other than H on N, O or a halogen: 0. Still whole: 2 of the 9 HCl. Formed, and still on the surface: 1 H₂O.", "reaction_energies_eV (negative is downhill)": [{"reaction": "HCl(g) → HCl(surface, split or whole)", "mean_from_the_starting_surface": {"r²SCAN+rVV10": -0.98, "RPBE": -0.32, "rev-vdW-DF2": -0.83, "HSE06": -0.7}, "methods_on_its_sign": "they agree", "mean_from_6_to_9_in_the_cell": {"r²SCAN+rVV10": -0.38, "RPBE": 0.03, "rev-vdW-DF2": -0.36, "HSE06": -0.15}}], "taking_off_an_atom": {"about": "The energy to take one atom of the surface into the gas, alone or with ligands from within 5 Å. PET-MAD-S ranked up to 12 unlike atoms that have enough within that reach, mostly with only their own and the nearest others, and DFT relaxed what the easiest of those left behind. That had no further search, so each value is an upper bound on its reaction's energy in this cell. A lone atom was taken from a modified site. Bonds and moves are net changes, since a like atom can drop into the hole. Only these products were tried.", "from_this_surface": [{"leaves_as": "TiCl₄(g)", "its_unpaired_electrons_in_r²SCAN+rVV10": 0, "energy_eV": {"r²SCAN+rVV10": 2.55, "RPBE": 0.15, "rev-vdW-DF2": 2.16, "HSE06": 1.46}, "methods_on_the_sign": "they agree", "bonds_cut": {"Cl–H": 2, "Ti–Cl": 1, "Ti–O": 5}, "net_bonds_gained_by_the_rest": {"Cl–H": 1, "O–H": 1}, "its_ligands": "It had 1 of its 4 ligands, and took 3 from other atoms.", "atoms_tried": 5, "largest_move_of_the_rest_Å": 6.11, "with_the_rest_in_its_lowest_known_form": {"about": "Another calculation reached a lower structure of the remaining atoms, by taking TiCl₄ off the surface with added HCl (9 in the cell), in another structure of that surface. Getting there from this one may take several hops, which weren't calculated.", "energy_eV": {"r²SCAN+rVV10": 2.03, "RPBE": -0.31, "rev-vdW-DF2": 1.71, "HSE06": 0.89}}}, {"leaves_as": "H₂O(g)", "its_unpaired_electrons_in_r²SCAN+rVV10": 0, "energy_eV": {"r²SCAN+rVV10": 0.68, "RPBE": 0.39, "rev-vdW-DF2": 0.59, "HSE06": 0.58}, "methods_on_the_sign": "they agree", "bonds_cut": {"Ti–O": 2, "Cl–H": 1}, "net_bonds_gained_by_the_rest": {"Ti–Cl": 2}, "its_ligands": "It had 1 of its 2 ligands, and took 1 from other atoms.", "atoms_tried": 12, "largest_move_of_the_rest_Å": 2.76}]}, "the_modified_layer": {"about": "All in r²SCAN+rVV10, as means over each group. For the surface's own atoms, two numbers are the values before and after the modification. Bonds are judged by distance. A back bond joins two of the starting surface's atoms, other than H and terminal groups, and counts as broken once it's 25% longer or another atom has gone into it. ICOHP (more negative for a stronger covalent bond, and not a bond energy) and the bond order ICOBI come from our DFT code's own, still provisional projection, and compare only between bonds of the same elements. Bader's charges are left out where their basins are in doubt. Löwdin's depend on the projection, and show only trends.", "added_atoms": [{"atoms": "6 Cl, bonded to 1 Ti", "height_over_those_Å": 2.16, "Bader_charge_e": -0.57, "Löwdin_charge_e": -0.34, "Cl–Ti": {"length_Å": 2.284, "range_Å": [2.23, 2.4], "ICOHP_eV": -4.22, "ICOBI": 0.86}}, {"atoms": "2 Cl, bonded to 1 H", "height_over_those_Å": 0.61, "Bader_charge_e": -0.37, "Löwdin_charge_e": -0.19, "Cl–H": {"length_Å": 1.306, "ICOHP_eV": -7.62, "ICOBI": 0.84}}, {"atoms": "1 Cl, bonded to 2 Ti", "height_over_those_Å": 1.75, "Bader_charge_e": -0.6, "Löwdin_charge_e": -0.29, "Cl–Ti": {"length_Å": 2.424, "ICOHP_eV": -2.88, "ICOBI": 0.49}}, {"atoms": "7 H, bonded to 1 O", "height_over_those_Å": 0.73, "Bader_charge_e": 0.64, "Löwdin_charge_e": 0.41, "H–O": {"length_Å": 0.978, "range_Å": [0.97, 1.02], "ICOHP_eV": -9.05, "ICOBI": 0.73}}, {"atoms": "2 H, bonded to 1 Cl", "height_over_those_Å": -0.61, "Bader_charge_e": 0.37, "Löwdin_charge_e": 0.26, "H–Cl": {"length_Å": 1.306, "ICOHP_eV": -7.62, "ICOBI": 0.84}}], "lowest_and_highest_added_atom_over_the_starting_top_Å": [0.62, 4.01], "mean_distance_to_the_nearest_like_added_atom_Å": {"Cl": 3.42, "H": 2.64}, "the_surface's_atoms": [{"atoms": "5 O, bonded to 1 H of the added atoms", "rise_Å": 0.04, "Bader_charge_e": [-1.04, -1.23], "change_of_Löwdin_charge_e": -0.1, "back_bonds_an_atom": {"before": 2.0, "kept": 2.0}, "kept_back_bonds": {"to": "Ti", "length_Å": [1.829, 1.969], "ICOHP_eV": [-5.92, -3.94], "ICOBI": [0.99, 0.56]}}, {"atoms": "1 lifted O, bonded to 2 H of the added atoms", "rise_Å": 2.59, "Bader_charge_e": [-1.04, -1.2], "change_of_Löwdin_charge_e": -0.04, "back_bonds_an_atom": {"before": 2.0, "kept": 0.0, "broken": 2.0}}, {"atoms": "6 Ti, bonded to 1 Cl of the added atoms", "rise_Å": 0.2, "Bader_charge_e": [2.3, 2.33], "change_of_Löwdin_charge_e": -0.04, "back_bonds_an_atom": {"before": 5.2, "kept": 5.0, "broken": 0.2}, "kept_back_bonds": {"to": "O", "length_Å": [1.927, 1.96], "ICOHP_eV": [-4.61, -4.05], "ICOBI": [0.713, 0.59]}}, {"atoms": "1 Ti, bonded to 2 Cl of the added atoms", "rise_Å": 0.21, "Bader_charge_e": [2.29, 2.29], "change_of_Löwdin_charge_e": -0.1, "back_bonds_an_atom": {"before": 5.0, "kept": 4.0, "broken": 1.0}, "kept_back_bonds": {"to": "O", "length_Å": [1.935, 1.92], "ICOHP_eV": [-4.47, -4.46], "ICOBI": [0.684, 0.673]}}], "broken_back_bonds_in_the_cell": 2, "held_by_hydrogen_bonds_alone": {"HCl": 2, "H₂O": 1}}, "levels_eV": {"about": "The edges are the highest filled and lowest empty levels on the mesh, from the vacuum over the top face. The whole slab's are often states of its untreated back, so the upper half's take only levels with a third or more of their weight above about the starting slab's middle, and can jump by 1 eV or more as a level crosses that share. They are a thin slab's, which may be surface states, and aren't the bulk's ionisation energy or electron affinity.", "edges": {"r²SCAN+rVV10": {"before": {"whole_slab": [-7.74, -5.0], "upper_half": [-7.74, -5.0]}, "after": {"whole_slab": [-8.08, -5.91], "upper_half": [-8.08, -5.91]}}, "HSE06": {"before": {"whole_slab": [-8.47, -4.59], "upper_half": [-8.47, -4.59]}, "after": {"whole_slab": [-8.72, -5.58], "upper_half": [-8.72, -5.58]}}}, "rise_of_the_vacuum_level_over_the_held_atoms'_potential": {"r²SCAN+rVV10": 0.97, "RPBE": 0.96, "rev-vdW-DF2": 0.81, "HSE06": 1.05}}, "other_structures": {"others_that_r²SCAN+rVV10_relaxed_to_within_0.01_to_0.2_eV_a_cell": 2, "some_with_other_sites_or_bonds (which needn't be the next lowest)": [{"r²SCAN+rVV10_energy_above_this_one_eV_a_cell": 0.19, "added_atoms": "6 Cl bonded to 1 Ti; 6 H bonded to 1 O; 3 Cl bonded to 1 H; 3 H bonded to 1 Cl. Broken bonds of the surface's own: 0."}]}, "structure": {"about": "Relaxed in r²SCAN+rVV10, in Cartesian Å, and without its 102 deepest atoms.", "cell": [[11.325, 0.0, 0.0], [0.0, 10.247, 0.0], [0.0, 0.0, 32.0]], "added": ["Cl 5.13 7.08 18.81", "Cl 10.70 8.20 18.11", "H 9.42 8.29 17.88", "H 6.94 7.96 17.82", "H 4.70 6.34 17.82", "H 7.32 9.42 17.45", "Cl 5.64 0.60 16.40", "Cl 1.83 0.53 16.38", "Cl 9.44 0.59 16.36", "Cl 7.56 5.41 16.34", "Cl 11.32 5.32 16.31", "Cl 3.80 5.05 16.29", "H 7.58 8.25 15.87", "H 11.21 8.28 15.85", "H 1.97 3.33 15.71", "H 9.47 3.32 15.70", "H 5.47 3.35 15.68", "Cl 3.79 8.14 15.42"], "others": ["O 7.63 8.50 17.39", "O 11.29 8.02 14.91", "O 7.56 8.03 14.87", "O 1.89 2.97 14.81", "O 5.66 2.99 14.80", "O 9.44 2.99 14.80", "Ti 11.32 6.17 14.23", "Ti 1.87 1.08 14.22", "Ti 7.56 6.20 14.20", "Ti 5.66 1.10 14.18", "Ti 9.43 1.10 14.16", "Ti 3.77 6.10 14.14", "O 1.89 5.84 14.00", "O 5.67 5.84 13.98", "O 9.44 5.85 13.98", "O 7.54 0.74 13.97", "O 3.77 0.77 13.95", "O 11.32 0.74 13.95", "O 1.88 9.51 13.42", "O 5.65 9.52 13.41", "O 9.43 9.52 13.39", "O 7.56 4.43 13.27", "O 11.32 4.43 13.27", "Ti 7.55 9.14 13.26", "O 3.78 4.42 13.26", "Ti 11.32 9.14 13.26", "Ti 3.77 9.19 13.21", "Ti 1.86 4.03 13.16", "Ti 9.44 4.06 13.16", "Ti 5.70 4.04 13.16", "O 3.77 7.34 12.63", "O 0.01 7.32 12.57", "O 7.55 7.31 12.55", "O 1.86 2.20 12.52", "O 5.69 2.19 12.51", "O 9.43 2.20 12.51", "O 11.32 9.47 11.37", "O 7.54 9.46 11.36", "O 3.77 9.47 11.36", "O 1.89 4.34 11.30", "O 5.66 4.34 11.29", "O 9.44 4.34 11.29"]}, "run_times": ["r²SCAN+rVV10 relaxation of the starting surface in our DFT code, with other functionals' single points (144 atoms): 764 s on 16 vCPUs (AMD EPYC).", "r²SCAN+rVV10 relaxations of a gas in our DFT code, with other functionals' single points, 3 runs (2 to 5 atoms): 163 to 800 s each on 8 vCPUs (AMD EPYC).", "relaxations with the treatment undone, on the learned potential PET-MAD-S (1.6): 48 s on 16 vCPUs (Intel Xeon).", "HSE06 single points in our DFT code, from r²SCAN+rVV10's states, 2 runs (144 to 162 atoms): 64 to 149 s each on one H100.", "basin hopping on the learned potentials PET-MAD-XS and PET-MAD-S (1.6), 2 runs (162 atoms): 6,474 to 9,083 s each on 16 vCPUs (AMD EPYC, Intel Xeon).", "r²SCAN+rVV10 relaxations of a coverage's candidates in our DFT code, with other functionals' single points, 2 runs (162 atoms): 1,700 to 4,446 s each on 16 vCPUs (AMD EPYC, Intel Xeon 6975P-C).", "relaxations with a learned potential, and not DFT (162 atoms): 4 s on one shared H100.", "r²SCAN+rVV10 relaxations of the surfaces that products leave behind, in our DFT code, with other functionals' single points (157 atoms): 4,182 s on 16 vCPUs (AMD EPYC)."]}